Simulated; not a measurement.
{"formula": "Sr3AlAs3", "space_group": "Cmce", "property": "point defect", "of": {"defect": "Nd on Sr's site", "site": ["Sr", "16g", 0.1769, 0.1877, 0.8687]}, "method": {"name": "HSE06 supercell at one k-point, with the atoms held where r²SCAN+rVV10 left them after a search in PBEsol, and corrected for its size, with the 4f electrons of Nd held in the core, as many as Nd³⁺ has", "program": "VASP 6.6.1, with our DFT code for the band gap and the permittivities, and pydefect 0.10.1 for the correction", "known_error": "This sort of defect wasn't checked systematically, but donors' levels deeper than 0.1 eV were 0.3 eV from measured ones on average, and anion vacancies' 0.5 eV; any level at which the 4f shell of Nd gains or loses an electron is missing, and so is any charge that needs one."}, "notes": ["Charges from +1 to −3 were calculated, in a supercell of 56 atoms whose images lie 10.1 Å apart. There, at one mean-value k-point, away from Γ, VASP relaxed 19 defect structures with PBEsol, and then, with r²SCAN+rVV10, the best at each charge that the defect held. A relaxation stops, often at its first step in the second functional, once it is predicted to gain under 4 meV more in the first or 8 meV in the second, and that gain is counted. One that runs out of steps may have up to 50 meV left. The size correction (after Kumagai and Oba) uses a static permittivity of 14.7 to 16.5 by axis. Of two sites it is on the one that is lowest at a charge of +1, by 0.02 eV in PBEsol. Its other charges were started only there, and on another site its levels may differ.", "The 4f electrons of Nd are held in the core, so any band edge, level or trapping that they would bring is left out.", "Only the nearest neighbours are listed, so longer bonds may be left out.", "The remaining notes are on the crystal's structure and ground state.", "The gap in r²SCAN+rVV10 is typically 20 to 30% too narrow, by our tests."], "caution": "The crystal's structure or ground state is in some doubt; see the notes after the results.", "values": {"host_band_gap_eV": 1.58, "stable_charges": [1, 0], "further_charges_may_be_stable": true, "transition_levels": [{"charges": "+1/0", "above_valence_band_eV": 1.51, "below_conduction_band_eV": 0.08}]}, "structure": {"cell": {"a": 19.129, "b": 6.564, "c": 12.688}, "sites": [["Sr", "8f", 0, 0.174, 0.1512], ["Sr", "16g", 0.1769, 0.1877, 0.8687], ["Al", "8d", 0.4153, 0, 0], ["As", "8f", 0, 0.2096, 0.3976], ["As", "16g", 0.1586, 0.2042, 0.6201]], "relaxed_in": "r²SCAN+rVV10", "starting_structure": "a measured one from the Crystallography Open Database"}, "ground_state": {"method": "r²SCAN+rVV10", "program": "our DFT code", "energy_above_hull_meV_per_atom": 0, "magnetic_order": "none"}, "notes_on_the_results": {"notes": ["VASP then ran HSE06 on four of the defect's structures and on the perfect cell, with the atoms held. Those are the states that were stable in r²SCAN or might become so, and the hybrid hasn't tested any other charge. The valence-band top is the perfect cell's highest level, moved by r²SCAN's step from its k-point to the true top, and the gap of 1.6 eV is HSE06's by our DFT code.", "As the Fermi level rises through the gap, the defect's charge goes from +1 to 0. (+1/0) lies 1.51 eV above the valence-band top and 0.08 eV below the conduction-band bottom. No negative state was found to be stable in the gap (but no starting structure put a second electron into the first one's distortion).", "Counting from the valence-band top, the study from r²SCAN+rVV10's energies, in the same gap, has (+1/0) at 1.40 eV. That study's energy at a charge of 0 isn't plain r²SCAN's, whose self-interaction tends to spread a carrier. The trapped electron's energy is taken from its orbital, as calculated in the same structure without that carrier. Not all of that study's levels are settled.", "At a charge of +1, it has 6 As at 3.01 to 3.55 Å and 1 Al at 3.18 Å, where Sr had 6 As at 3.15 to 3.47 Å and 1 Al at 3.18 Å. At a charge of 0, with one unpaired electron and 56% of the atoms' spin on one Nd, it has 6 As at 3.05 to 3.48 Å and 1 Al at 3.11 Å, where Sr had 6 As at 3.15 to 3.47 Å and 1 Al at 3.18 Å.", "The remaining notes are on the crystal's structure and ground state.", "Learned potentials relaxed some other structures of this formula and put them higher, and DFT didn't calculate them, so one may still be lower."]}, "run_times": {"this_property": ["Our DFT code, r²SCAN single point (28 atoms, 12 k-points): 18 s on 4 vCPUs (AMD EPYC).", "Our DFT code, r²SCAN single point (28 atoms, 48 k-points): 16 s on 16 vCPUs (AMD EPYC).", "Our DFT code, r²SCAN single point with band energies (28 atoms, 12 k-points, bands at 31 k-points): 17 s on 16 vCPUs (AMD EPYC).", "Our DFT code, r²SCAN single point with band energies (28 atoms, 12 k-points, bands at 4 k-points): 22 s on 4 vCPUs (AMD EPYC).", "Our DFT code, HSE06 single point (28 atoms, 12 k-points): 2.5 min on 32 vCPUs (AMD EPYC).", "Our DFT code, r²SCAN single point with band energies (28 atoms, 45 k-points, bands at 4 k-points): 46 s on 4 vCPUs (Intel Xeon 6975P-C).", "Our DFT code, r²SCAN DFPT Γ-point phonons, permittivity and Born charges with their ground state (28 atoms, 45 k-points, further k-points of its own for the field's response): 18 min on 16 vCPUs (AMD EPYC).", "pydefect, finite-size charge corrections, 27 runs: 2 to 3 s each on 4 vCPUs, summing to 62 s.", "Its runs, timed or not, include those on the perfect crystal, and the semilocal search for the defect's structures."]}}